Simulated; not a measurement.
{"formula": "Ca4HgSn2", "space_group": "R-3m", "property": "optical response and colour of a metal", "method": {"name": "r²SCAN", "program": "dft", "known_error": "In our tests on 21 metals, its reflectance near 633 nm missed the measured one by 4 percentage points in the median, but by 19 to 28 in copper, TiN and AuAl₂, and in an earlier test by 38 in VN."}, "notes": ["The spectrum is that of independent particles, without local fields or spin–orbit coupling. The free electrons' damping isn't calculated, but taken as 0.1 eV. The transitions between bands are smeared by 0.1 eV, and their lifetimes, which would smooth peaks and dips, are left out.", "A reflectance is a flat surface's at normal incidence, and the colour is that of its mirror reflection in daylight. They and ε are means over polarisations. The film is free-standing and has that mean ε, and the sunlight is AM1.5G. The sphere is far smaller than the wavelength, and a value for a range is a mean over photon energy."], "caution": "Some of these results are doubtful; see the notes after them.", "values": {"unscreened_plasma_energy_of_free_electrons_eV": null, "polarisation_of_plasmon_and_onset": "none, as they are those of the mean ε", "lowest_plasmon_eV": null, "interband_onset_eV": 0.68, "reflectance_percent": {"450 nm": 58, "550 nm": 56, "633 nm": 58, "650 nm": 58}, "permittivity_at_633_nm": {"ε1": 0.77, "ε2": 26}, "interband_ε2": {"0.5 eV": 0.02, "0.75 eV": 1.9, "1 eV": 13, "1.25 eV": 30, "1.5 eV": 24, "2 eV": 25, "3 eV": 9.8, "5 eV": 5.0}, "colour_CIELAB": {"L*": 80, "a*": 2, "b*": -1, "C*": 2}, "sunlight_absorbed_by_an_opaque_piece_percent": 46, "daylight_through_a_10_nm_film_percent": 22, "width_of_hyperbolic_range_eV": 0.0, "absorption_of_a_small_sphere_in_water_um2_per_um3": {"400 to 700 nm": 17, "700 to 1350 nm": 3.0}, "mean_interband_ε2_from_800_to_2500_nm": 15}, "structure": {"cell": {"a": 5.375, "c": 26.299}, "sites": [["Ca", "6c", 0, 0, 0.1245], ["Ca", "6c", 0, 0, 0.3748], ["Hg", "3a", 0, 0, 0], ["Sn", "6c", 0, 0, 0.2481]], "relaxed_in": "r²SCAN", "starting_structure": "a calculated one from the Alexandria database"}, "ground_state": {"method": "r²SCAN", "program": "dft", "energy_above_hull_meV_per_atom": 8, "magnetic_order": "none"}, "notes_on_the_results": {"notes": ["In this method it is a semimetal, whose few free carriers depend on how the Fermi level is smeared. Their plasma energy comes out about 0.4 eV (0.3 across c and 0.4 along c), which is too rough to count as a value, and the plasmon gets none either.", "Up to 8 eV, the mean ε₂ of the transitions between bands has local peaks of 30 at 1.2 eV and 30 at 1.8 eV. It first reaches 1 at 0.68 eV.", "The absorption of a small sphere of it in water has no strong, clear peak between 0.5 and 5 eV, but rises to 96 μm² per μm³ by 5 eV. The sphere's plasmon needs ε₁ near −3.5 and a small ε₂.", "From 2.24 eV to 2.33 eV, ε₁ is negative for one polarisation and positive for another, and that is the widest of several such stretches. But to count as hyperbolic it has to be larger in size than ε₂ in both, and no such range is 0.05 eV wide. Within that stretch it comes nearest at 2.28 eV, where ε is −4.6 + 16i across c and 0.33 + 20i along c.", "The remaining notes are on the crystal's structure and ground state.", "The ground state's bands, in r²SCAN, touch or overlap only slightly, and that functional can close a real gap."]}, "run_times": {"this_property": ["r²SCAN single point with independent-particle optics (7 atoms, 196 k-points, 124 bands, k·p interpolation between the k-points): 78 s on 4 vCPUs (Intel Xeon)."]}}